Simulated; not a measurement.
{"formula": "K3Ni2SbO6", "space_group": "C2/m", "property": "effective masses", "method": {"name": "r²SCAN+U without spin–orbit coupling or phonons, as the bare bands' conductivity masses, averaged over each edge's carriers at 300 K", "program": "The DFT code and BoltzTraP2 26.3.1"}, "notes": ["A carrier's mass is the harmonic mean over directions.", "The distance to the next band is the least at one k-point, among the states within 0.1 eV of the edge.", "The masses are averaged over magnetic domains.", "The moments are held in their order, which a real crystal may have lost at 300 K. Another order, even of nearly the same energy, can halve or double a heavy mass.", "These masses can depend strongly on the U, and with the same U two codes differed by a quarter in one of our tests. Real carriers in such a crystal may hop as small polarons, which are left out.", "The remaining notes are on the crystal's structure and ground state.", "In our tests on oxides of divalent Mn or Ni, the gap in r²SCAN with a U was mostly too narrow, by up to 1.8 eV.", "r²SCAN+U can choose the wrong magnetic order, or give one to a crystal that really has none."], "caution": "Some of these results are doubtful; see the notes after them.", "values": {"electron_mass_mₑ": 0.43, "electron_masses_by_direction_mₑ": {"at 4° from the normal to the ab plane": 0.5, "across that direction": 0.4}, "electron_density_of_states_mass_mₑ": 0.42, "effective_density_of_conduction_states_at_300_K_per_cm3": 6.9e+18, "distance_to_the_next_conduction_band_of_its_spin_eV": 0.77, "hole_mass_mₑ": 7.8, "hole_masses_by_direction_mₑ": {"at 7° from [10−1]": 3.4, "along b": 20, "along [101]": 25}, "hole_density_of_states_mass_mₑ": 9.0, "effective_density_of_valence_states_at_300_K_per_cm3": 6.7e+20, "distance_to_the_next_valence_band_of_its_spin_eV": 0.0}, "structure": {"cell": {"a": 5.433, "b": 9.419, "c": 6.26, "beta": 106.62}, "sites": [["K", "2a", 0, 0, 0], ["K", "4g", 0, 0.3242, 0], ["Ni", "4h", 0, 0.1664, 0.5], ["Sb", "2d", 0, 0.5, 0.5], ["O", "4i", 0.2442, 0, 0.68], ["O", "8j", 0.2174, 0.3419, 0.6763]], "relaxed_in": "r²SCAN+U (U = 2.4 eV on Ni)", "starting_structure": "a calculated one from the Alexandria database"}, "ground_state": {"method": "r²SCAN+U", "program": "dft", "energy_above_hull_meV_per_atom": 8, "magnetic_order": "antiferromagnetic"}, "notes_on_the_results": {"notes": ["The magnetic cell is twice as large as the crystal's primitive cell. That folds the bands, so the next band can be the same one, brought from another wavevector."], "on_the_method": {"known_error": "We have no test on magnets or on bands as narrow as its holes', whose masses depend strongly on the functional and the U, and whose real carriers often hop as small polarons."}}, "run_times": {"this_property": ["r²SCAN+U single point with band energies, 5 runs (24 atoms, 144 k-points, spin-polarised): from 74 s (bands at 98 k-points) to 2.0 min (bands at 211 k-points) on 16 vCPUs (Intel Xeon), summing to 8.4 min.", "BoltzTraP2, band interpolation and Boltzmann transport (24 atoms, 10 bands, 572 irreducible k-points): 9 s on 4 vCPUs (Intel Xeon).", "Together these used 2.3 vCPU-hours."]}}